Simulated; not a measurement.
{"title": "On CoCl₂(10-14), one Co atom takes 1 HCOO in exchange for the surface's halide", "sort": "ligand exchange", "process": "A model of a step in thermal atomic layer etching. Materials and reagents are varied systematically, so this pair needn't be a known or workable etch.", "surface": "CoCl₂(10-14). The reacting atom is one of the top Co atoms, chosen for its low coordination. It starts with 5 Cl as neighbours, of which no Cl is terminal.", "notation": "Each energy is that of its equation's right side less the left, so it's negative where energy is released. What isn't in square brackets is a gas.", "series": [{"series": "On chlorides, heavier halides and chlorinated surfaces, a metal atom takes 1 HCOO in exchange for the surface's halide", "what_changes": "the surface", "here": "CoCl₂(10-14)"}, {"series": "On the (10-14) face of a dichloride of the CdCl₂ type, a metal atom takes 1 HCOO in exchange for the surface's halide", "what_changes": "the compound", "here": "CoCl₂"}, {"series": "On CoCl₂(10-14), one Co atom takes 1 of an anionic ligand in exchange for the surface's halide", "what_changes": "the ligand", "here": "HCOO"}, {"series": "On CoCl₂(10-14), one Co atom takes one HCOO after another", "what_changes": "their number", "here": 1}], "method": {"slab": "The slab was cut from the crystal, at r²SCAN+rVV10's lattice, as a stoichiometric and nonpolar one whose ending the learned potential PET-MAD chose. Both its sides were relaxed in r²SCAN+rVV10 before its lowest atoms were held. Its ions start in high spin, all parallel. The searches for lower electronic states keep that order, and no Hubbard U is used. For this record DFT relaxed all but the 18 held atoms of the slab's 72 (Co₂₄Cl₄₈), in a periodic cell of 12.70 by 12.70 Å at 67° (1.49 nm²) that is 27.5 Å high.", "dft": "Plane-wave PAW DFT in our DFT code, with a cutoff of 570 eV (around which the plane waves fade out), the Γ point alone, Gaussian smearing of 0.02 eV and a dipole correction. Each gas is one molecule in a box, at the same cutoff. Structures were converged on r²SCAN+rVV10's own forces, to 0.03 eV/Å unless a doubt says otherwise, by our optimiser, in which a learned potential only chooses the next point. Each energy is then a single point with a search for lower electronic states, magnetic ones included. The values in HSE06-D3(BJ), rev-vdW-DF2, RPBE and ωB97M-V are such single points on r²SCAN+rVV10's structures, and not those methods' own minima or saddles. RPBE has no dispersion term, so can put a state that dispersion binds, as it does a large adsorbed molecule, far too high.", "search": "Each changed surface was searched with the potential PET-MAD-S 1.6, learned from r²SCAN without spin, with D3(BJ) added, in 144 to 480 relaxations from random starts, short hot dynamics, ligands placed anew and hops of anions. That potential was shown Mg in place of Co, and Zn for the reacting atom. The lowest forms were then annealed and ranked again by a second learned potential, for further starts. Only forms in which every ligand is whole and bonded to the reacting atom, and no other metal atom has moved by over 1.6 Å, were counted. Those counts include a deeper search, from new starts and with more moves of anions, for the surface without its Co atom and 2 Cl. The vacancy was also searched without the limit on moves, which gained 0.1 eV at most. Molecules' shapes and spins were searched with the learned potential OrbMol-v2. DFT relaxed the lowest one or few of each, and its own lowest is given. A lower form may exist.", "crystal": "The bulk crystal is CoCl₂ in the space group R-3m, relaxed in r²SCAN+rVV10, with a 7×7×7 mesh of k-points. It starts as a ferromagnet, and its largest moment in μB ends at 2.7 in HSE06-D3(BJ), 2.5 in RPBE, 2.5 in rev-vdW-DF2, 2.6 in r²SCAN+rVV10 and 2.7 in ωB97M-V."}, "known_errors": ["This sort missed our check against the temperatures at which chlorosilanes and TiCl₄ begin to etch fluoride powders, which tests only an order. Over 17 cases, the energy of an atom's whole removal from one flat face in r²SCAN+rVV10 put 28 of 38 like pairs (74%) in the measured order, where the mark was 75% and chance gives 50%. Those cases rest on seven slabs, and no other ligand or sort of surface was tested.", "A search with twice the effort and another seed led DFT to a form of one of the changed surfaces over 0.1 eV lower in 11 of 46 repeated cases (by up to 1.33 eV). Those repeats were made without any deeper search. On halides, slabs with 1.5 to 2.1 times the atoms changed 12 cases' energies by 0.076 eV on average (2.1% of their mean size), and by at most 0.22. VASP, on the same structures and where it found the same total moments, changed 26 cases' energies by 0.035 eV on average (1.3% of their mean size), and by at most 0.18. A finer k-mesh changed 24 cases' energies by 0.007 eV on average (0.2% of their mean size), and by at most 0.08.", "With two or more ligands on the atom, one search alone can miss a far lower form. ", "Molecules and crystals passed our check of the changes between like cases, against measured or tabulated enthalpies, which include the vibrations that these energies lack. r²SCAN+rVV10's mean errors, with their shares of the enthalpies' mean size, were 0.17 eV (5%) for 19 sublimations of halides, 0.10 eV (9%) for 13 gaseous dimers and adducts, 0.31 eV (33%) for 9 gas reactions that each exchange two to four F for Cl (half of it from InF₃ alone) and 0.33 eV (35%) for 4 reactions that form gaseous acetylacetonates. In the first two groups its values mostly lie above the enthalpies. On r²SCAN+rVV10's structures the four shares were 4, 8, 50 and 52% in HSE06-D3(BJ); 11, 10, 39 and 46% in rev-vdW-DF2; 43, 42, 41 and 53% in RPBE; 4, 5, 35 and 24% in ωB97M-V.", "Energies are electronic ones, extrapolated to no smearing, with no zero-point, thermal or entropy terms and no spin–orbit coupling. They hold for this slab and coverage, and the slab's size wasn't varied for this case.", "These are differences between minima. No barrier was calculated, nor any decomposition of the ligands, and each gas is the one written molecule, though some would condense or form larger ones."], "values": [{"quantity": "energy to take up the last ligand from its acid", "definition": "[the starting surface] + HCOOH → [the surface with 1 HCOO on its Co atom and 1 Cl fewer] + HCl", "eV": {"r²SCAN+rVV10": 0.15, "HSE06-D3(BJ)": 0.31, "rev-vdW-DF2": 0.22, "ωB97M-V": 0.18}}, {"quantity": "energy for the atom to leave with its ligands", "definition": "[the surface with 1 HCOO on its Co atom and 1 Cl fewer] → [the surface without its Co atom and 2 Cl] + CoCl(HCOO)", "eV": {"r²SCAN+rVV10": 2.91, "HSE06-D3(BJ)": 2.96, "rev-vdW-DF2": 2.23, "RPBE": 0.74, "ωB97M-V": 3.1}, "agreement": "The 4 methods with dispersion agree on the sign, and span 0.87 eV, or 30% of r²SCAN+rVV10's value. RPBE, without dispersion, has the same sign as r²SCAN+rVV10."}, {"quantity": "energy for the atom to leave as its plain halide", "definition": "[the starting surface] → [the surface without its Co atom and 2 Cl] + CoCl₂", "eV": {"r²SCAN+rVV10": 2.85, "HSE06-D3(BJ)": 3.03, "rev-vdW-DF2": 2.12, "RPBE": 0.88, "ωB97M-V": 3.11}, "agreement": "The 4 methods with dispersion agree on the sign, and span 0.99 eV, or 35% of r²SCAN+rVV10's value. RPBE, without dispersion, has the same sign as r²SCAN+rVV10."}, {"quantity": "energy of the whole removal from this site", "definition": "[the starting surface] + HCOOH → [the surface without its Co atom and 2 Cl] + CoCl(HCOO) + HCl", "eV": {"r²SCAN+rVV10": 3.06, "HSE06-D3(BJ)": 3.27, "rev-vdW-DF2": 2.45, "RPBE": 1.28, "ωB97M-V": 3.28}, "agreement": "The 4 methods with dispersion agree on the sign, and span 0.83 eV, or 27% of r²SCAN+rVV10's value. RPBE, without dispersion, has the same sign as r²SCAN+rVV10."}, {"quantity": "energy of the whole removal from the bulk crystal", "definition": "[one Co atom's share of the bulk crystal] + HCOOH → CoCl(HCOO) + HCl", "eV": {"r²SCAN+rVV10": 2.52, "HSE06-D3(BJ)": 2.6, "rev-vdW-DF2": 2.22, "RPBE": 1.17, "ωB97M-V": 2.55}, "agreement": "The 4 methods with dispersion agree on the sign, and span 0.38 eV, or 15% of r²SCAN+rVV10's value. RPBE, without dispersion, has the same sign as r²SCAN+rVV10."}], "notes": ["HSE06-D3(BJ)'s values are less sure, since the program warned of the starting surface, the surface with 1 HCOO on its Co atom and 1 Cl fewer and the surface without its Co atom and 2 Cl (dispersion reference change).", "D3's coefficients for Co switch near these structures, by a step of about 0.05 eV for each such atom, so HSE06-D3(BJ)'s values, and any that build on them, are less sure."], "states": {"about": "All of these are r²SCAN+rVV10's, unless a key names another method. An atom's number is its place in the cell, and a bonded neighbour is any atom within about 1.3 times the sum of the covalent radii. Atoms' moments are Hirshfeld's. A slab's gap and edges are those of the whole thin slab at its k-points, surface states and underside included, so they aren't the material's own. Where a molecule has no bound empty level, its LUMO is a state of its box. The dipole is the whole cell's, and is positive where its positive end is on top. Numbers differ from state to state. Positions are those of the reacting atom, its ligands and their bonded neighbours, or of the atoms around a vacancy, with the vacuum along +z.", "each": [{"state": "the starting surface", "formula": "Co₂₄Cl₄₈", "bonded_neighbours_Å": {"Co15": "Cl63 2.32, Cl62 2.32, Cl44 2.35, Cl60 2.49, Cl45 2.49"}, "bonds_that_tie_it_to_the_surface_Å": {"Co15": [2.32, 2.32, 2.35, 2.49, 2.49]}, "bader_charges_e": {"Co15": 1.21}, "moments_muB": {"cell": 72.0, "Co15": 2.64, "sizes on the other Co": "2.62 to 2.64"}, "gap_eV": {"r²SCAN+rVV10": 1.56, "HSE06-D3(BJ)": 3.9}, "band_edges_from_the_vacuum_eV": {"r²SCAN+rVV10": {"highest_filled": -6.66, "lowest_empty": -5.1}, "HSE06-D3(BJ)": {"highest_filled": -7.62, "lowest_empty": -3.72}}, "dipole_e_Å": 0.01, "positions_Å": "Co15 14.56 9.95 13.64; Cl44 14.70 9.74 11.30; Cl45 14.06 7.51 13.74; Cl60 17.00 9.46 13.74; Cl62 15.25 12.11 14.14; Cl63 12.31 10.15 14.15"}, {"state": "the surface with 1 HCOO on its Co atom and 1 Cl fewer", "formula": "Co₂₄CHO₂Cl₄₇", "other_starts_relaxed_by_dft_lie_higher_by_eV": [0.19, 0.19, 0.39], "bonded_neighbours_Å": {"Co15": "O74 1.98, Cl61 2.28, Cl62 2.33, Cl44 2.35"}, "bonds_that_tie_it_to_the_surface_Å": {"Co15": [2.28, 2.33, 2.35]}, "ligands'_bonds_to_metal_atoms_Å": ["HCOO: O72–Co7 2.08, O72–Co17 2.22, O74–Co15 1.98"], "rise_from_its_starting_place_Å": 0.19, "bader_charges_e": {"Co15": 1.26, "O72": -1.29, "O74": -1.21, "sum over the ligands": -0.71}, "moments_muB": {"cell": 72.0, "Co15": 2.64, "sizes on the other Co": "2.62 to 2.64"}, "gap_eV": {"r²SCAN+rVV10": 1.45, "HSE06-D3(BJ)": 3.88}, "band_edges_from_the_vacuum_eV": {"r²SCAN+rVV10": {"highest_filled": -6.52, "lowest_empty": -5.07}, "HSE06-D3(BJ)": {"highest_filled": -7.58, "lowest_empty": -3.7}}, "dipole_e_Å": 0.05, "positions_Å": "Co7 14.11 7.33 11.38; Co15 14.57 9.98 13.83; Co17 11.52 7.92 13.53; Cl44 14.73 9.70 11.50; Cl61 15.31 12.10 14.25; Cl62 12.27 10.00 14.15; O72 13.64 7.26 13.40; C73 14.30 7.32 14.50; O74 14.83 8.35 14.94; H75 14.38 6.39 15.08"}, {"state": "HCOOH", "formula": "CH₂O₂", "bonded_neighbours_Å": {"H1": "O2 0.97"}, "bader_charges_e": {"H1": 0.59, "O4": -1.21}}, {"state": "HCl", "formula": "HCl", "bonded_neighbours_Å": {"H1": "Cl2 1.28"}, "bader_charges_e": {"H1": 0.29, "Cl2": -0.29}}, {"state": "the surface without its Co atom and 2 Cl", "formula": "Co₂₃Cl₄₆", "other_starts_relaxed_by_dft_lie_higher_by_eV": [0.93], "bonded_neighbours_Å": {"Cl43": "Co7 2.34, Co23 2.34", "Cl59": "Co10 2.22, Co23 2.44", "Cl60": "Co16 2.22, Co7 2.44", "Co23": "Cl43 2.34, Cl53 2.43, Cl59 2.44, Cl56 2.50, Cl50 2.50, Cl48 2.52", "Co7": "Cl43 2.34, Cl53 2.43, Cl60 2.44, Cl45 2.50, Cl32 2.51, Cl30 2.52", "Co10": "Cl59 2.22, Cl58 2.27, Cl57 2.29, Cl56 2.29", "Co16": "Cl60 2.22, Cl61 2.27, Cl47 2.29, Cl45 2.29"}, "moments_muB": {"cell": 69.0, "sizes on the other Co": "2.60 to 2.64"}, "gap_eV": {"r²SCAN+rVV10": 1.39, "HSE06-D3(BJ)": 3.7}, "dipole_e_Å": 0.09, "positions_Å": "Co7 14.15 7.48 11.44; Co10 18.08 11.65 13.58; Co16 11.62 7.37 13.58; Co23 16.99 9.37 11.44; Cl43 14.69 9.75 11.33; Cl59 17.01 9.72 13.85; Cl60 13.81 7.60 13.85"}, {"state": "CoCl(HCOO)", "formula": "CoCHO₂Cl", "other_starts_relaxed_by_dft_lie_higher_by_eV": [0.0], "bonded_neighbours_Å": {"Co1": "O5 2.00, O3 2.00, Cl2 2.08, C4 2.31"}, "bader_charges_e": {"Co1": 1.2, "Cl2": -0.57, "O3": -1.2, "O5": -1.2}, "moments_muB": {"molecule": 3.0, "Co1": 2.62, "Cl2": 0.19}, "homo_lumo_gap_eV": {"r²SCAN+rVV10": 2.11, "HSE06-D3(BJ)": 4.66}, "positions_Å": "Co1 8.36 9.02 8.22; Cl2 9.54 10.70 8.49; O3 7.91 7.46 7.05; C4 7.05 7.14 7.92; O5 6.90 7.86 8.95; H6 6.43 6.25 7.78"}, {"state": "CoCl₂", "formula": "CoCl₂", "bonded_neighbours_Å": {"Co1": "Cl2 2.06, Cl3 2.06"}, "bader_charges_e": {"Co1": 1.06, "Cl3": -0.53}, "moments_muB": {"molecule": 3.0, "Co1": 2.58, "Cl2": 0.21, "Cl3": 0.21}}]}, "run_times": ["r²SCAN+rVV10 relaxation in our DFT code, with the learned potential PET-MAD choosing the steps, 9 runs (69 to 75 atoms): 333 to 2,325 s each on 16 vCPUs (AMD EPYC, Intel Xeon).", "r²SCAN+rVV10 single point in our DFT code, with a search for lower electronic states, 9 runs (69 to 75 atoms): 234 to 695 s each on 16 vCPUs (AMD EPYC, Intel Xeon).", "search for low forms with the learned potential PET-MAD and D3(BJ), 5 runs (69 to 75 atoms): 910 to 1,533 s each on 16 vCPUs (AMD EPYC).", "search for low forms with the learned potential PET-MAD and D3(BJ) (72 atoms): 906 s on 32 vCPUs (Intel Xeon).", "rev-vdW-DF2 single point in our DFT code, with a search for lower electronic states, 4 runs (69 to 75 atoms): 100 to 218 s each on 16 vCPUs (AMD EPYC).", "RPBE single point in our DFT code, with a search for lower electronic states, 4 runs (69 to 75 atoms): 73 to 338 s each on 16 vCPUs (AMD EPYC).", "HSE06-D3(BJ) single point in our DFT code, with a search for lower electronic states, 2 runs (69 to 72 atoms): 38 to 58 s each on one H100.", "ωB97M-V single point in our DFT code, with a search for lower electronic states, 4 runs (69 to 75 atoms): 124 to 126 s each on one H200.", "anneals by molecular dynamics, and relaxations with a learned potential, and not DFT, 3 runs (69 to 75 atoms): 107 to 124 s each on one shared H100.", "HSE06-D3(BJ) single point in our DFT code, with a search for lower electronic states, 2 runs (69 to 75 atoms): 38 to 52 s each on one H200.", "search for a molecule's low forms with the learned potential OrbMol-v2, 4 runs (2 to 6 atoms): 9 to 24 s each on 8 vCPUs (AMD EPYC).", "r²SCAN+rVV10 relaxation of a molecule in our DFT code, with the learned potential OrbMol-v2 choosing the steps, 5 runs (2 to 6 atoms): 13 to 846 s each on 16 vCPUs (AMD EPYC, Intel Xeon).", "r²SCAN+rVV10 single point of a molecule in our DFT code, with a search for lower electronic states, 3 runs (2 to 5 atoms): 37 to 79 s each on 8 vCPUs (AMD EPYC).", "rev-vdW-DF2 single point of a molecule in our DFT code, with a search for lower electronic states, 3 runs (2 to 5 atoms): 21 to 40 s each on 8 vCPUs (AMD EPYC).", "RPBE single point of a molecule in our DFT code, with a search for lower electronic states, 3 runs (2 to 5 atoms): 9 to 25 s each on 8 vCPUs (AMD EPYC).", "HSE06-D3(BJ) single point of a molecule in our DFT code, with a search for lower electronic states, 2 runs (2 to 5 atoms): 17 to 28 s each on 8 vCPUs (AMD EPYC).", "ωB97M-V single point of a molecule in our DFT code, with a search for lower electronic states, 2 runs (2 to 5 atoms): 60 to 72 s each on 8 vCPUs (AMD EPYC).", "r²SCAN+rVV10 single point of a molecule in our DFT code, with a search for lower electronic states, 2 runs (6 atoms): 152 to 406 s each on 16 vCPUs (AMD EPYC, Intel Xeon).", "rev-vdW-DF2 single point of a molecule in our DFT code, with a search for lower electronic states (6 atoms): 78 s on 16 vCPUs (AMD EPYC).", "RPBE single point of a molecule in our DFT code, with a search for lower electronic states (6 atoms): 97 s on 16 vCPUs (Intel Xeon).", "HSE06-D3(BJ) single point of a molecule in our DFT code, with a search for lower electronic states (6 atoms): 168 s on 16 vCPUs (Intel Xeon).", "ωB97M-V single point of a molecule in our DFT code, with a search for lower electronic states (6 atoms): 33 s on one H100.", "HSE06-D3(BJ) single point of a molecule in our DFT code, with a search for lower electronic states (3 atoms): 17 s on one H200.", "ωB97M-V single point of a molecule in our DFT code, with a search for lower electronic states (3 atoms): 27 s on one H200.", "r²SCAN+rVV10 single point of the bulk crystal in our DFT code, with a search for lower electronic states (3 atoms): 8 s on 16 vCPUs (AMD EPYC).", "rev-vdW-DF2 single point of the bulk crystal in our DFT code, with a search for lower electronic states (3 atoms): 6 s on 16 vCPUs (AMD EPYC).", "RPBE single point of the bulk crystal in our DFT code, with a search for lower electronic states (3 atoms): 6 s on 16 vCPUs (AMD EPYC).", "HSE06-D3(BJ) single point of the bulk crystal in our DFT code, with a search for lower electronic states (3 atoms): 100 s on 16 vCPUs (AMD EPYC).", "ωB97M-V single point of the bulk crystal in our DFT code, with a search for lower electronic states (3 atoms): 30 s on one H200."]}